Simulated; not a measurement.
{"series": "Dopants on 3.12% of the As sites of GaAlAs₂ (6.8×10²⁰ cm⁻³)", "what_changes": "the dopant", "about": "These values are gathered from the members' own records, and the series may have further members that aren't given here. A pair of members is compared in the methods that have both. The methods disagree on it if two put it in opposite orders, each by more than any stated margin, and it's otherwise too close to tell if one is within that margin. Signs are counted likewise. A percentage is null where the mean size is within the margin. Agreement between methods doesn't show that they're right.", "quantities": [{"quantity": "free electrons for each dopant, with holes negative", "methods_and_checks": ["Plane-wave PAW calculations in VASP 6.6.1 (our patched build) of ordered supercells with the undoped lattice, on r²SCAN's structures (with rVV10 in a layered host), with no spin–orbit coupling. Our own script unfolds their bands onto the host's."], "members": [{"member": "C", "HSE06": -1.0, "r²SCAN": -1.0, "TASK": -1.0, "LAK": -1.0}, {"member": "O", "note": "It lowers its site's symmetry to the point group m. Another site or form lies close, and the other methods might prefer it. In r²SCAN, TASK and LAK it has a moment. In r²SCAN and LAK a band edge isn't well defined. In TASK other states lie between the host's edges, so the cell's own gap is narrower.", "r²SCAN": 0.0, "TASK": 0.0, "LAK": 0.0}, {"member": "Si", "HSE06": -1.0, "r²SCAN": -1.0, "TASK": -1.0, "LAK": -1.0}, {"member": "S", "HSE06": 1.0, "r²SCAN": 1.0, "TASK": 1.0, "LAK": 1.0}, {"member": "Se", "HSE06": 1.0, "r²SCAN": 1.0, "TASK": 1.0, "LAK": 1.0}, {"member": "Te", "HSE06": 1.0, "r²SCAN": 1.0, "TASK": 1.0, "LAK": 1.0}], "agreement": {"margin": 0.15, "all methods": {"on_each_member's_sign": {"agree": 5, "disagree": 0, "too_close_to_tell": 1}, "on_each_pair's_order": {"agree": 11, "disagree": 0, "too_close_to_tell": 4}}, "TASK against r²SCAN": {"on_each_member's_sign": {"agree": 5, "disagree": 0, "too_close_to_tell": 1}, "on_each_pair's_order": {"agree": 11, "disagree": 0, "too_close_to_tell": 4}, "mean_difference": 0.0, "mean_absolute_difference_as_percent_of_the_mean_size": 0.0, "mean_absolute_difference_in_changes_between_members_as_percent_of_their_mean_size": 0.0}, "LAK against r²SCAN": {"on_each_member's_sign": {"agree": 5, "disagree": 0, "too_close_to_tell": 1}, "on_each_pair's_order": {"agree": 11, "disagree": 0, "too_close_to_tell": 4}, "mean_difference": 0.0, "mean_absolute_difference_as_percent_of_the_mean_size": 0.0, "mean_absolute_difference_in_changes_between_members_as_percent_of_their_mean_size": 0.0}, "HSE06 against r²SCAN": {"on_each_member's_sign": {"agree": 5, "disagree": 0}, "on_each_pair's_order": {"agree": 6, "disagree": 0, "too_close_to_tell": 4}, "mean_difference": 0.0, "mean_absolute_difference_as_percent_of_the_mean_size": 0.0, "mean_absolute_difference_in_changes_between_members_as_percent_of_their_mean_size": 0.0}}}, {"quantity": "the change in the gap between the host's band edges, at the undoped lattice, in eV", "methods_and_checks": ["Plane-wave PAW calculations in VASP 6.6.1 (our patched build) of ordered supercells with the undoped lattice, on r²SCAN's structures (with rVV10 in a layered host), with no spin–orbit coupling. Our own script unfolds their bands onto the host's. None of these functionals has the carriers' dynamical screening, which narrows a real doped crystal's gap, and only the hybrid has part of their exchange. The gap's narrowing by carriers missed our check: for Si in β-Ga₂O₃ and Zn in GaAs, HSE06 gave only about 12% of that inferred from measurements, and the meta-GGAs about 5%. For 11 isovalent dopants in tetrahedral hosts and In₂O₃, HSE06's change of gap, with the lattice free, always had the measured sign, and a median error of 0.02 eV, or 18% (15 to 34% in the meta-GGAs). It missed our check on the differences between one host's dopants. The array's shape matters. For 147 dopants in two shapes of cell, scaled to one concentration, r²SCAN's change of gap differed by a median of 0.012 eV (28% of it), and for one in ten by over 0.04 eV, or more than its own size. The edges are the host's own, at Γ and at R, and each is the mean of any states that the dopant splits, at one k-point of the cell. Its own states, a split-off one or another valley may lie further into the gap."], "members": [{"member": "C", "HSE06": -0.057, "r²SCAN": -0.031, "TASK": -0.04, "LAK": -0.041}, {"member": "O", "note": "It lowers its site's symmetry to the point group m. Another site or form lies close, and the other methods might prefer it. In r²SCAN, TASK and LAK it has a moment. In r²SCAN and LAK a band edge isn't well defined. In TASK other states lie between the host's edges, so the cell's own gap is narrower.", "TASK": 0.068}, {"member": "Si", "HSE06": -0.094, "r²SCAN": -0.062, "TASK": -0.073, "LAK": -0.069}, {"member": "S", "HSE06": -0.024, "r²SCAN": -0.007, "TASK": -0.021, "LAK": -0.012}, {"member": "Se", "HSE06": -0.02, "r²SCAN": -0.001, "TASK": -0.012, "LAK": -0.005}, {"member": "Te", "HSE06": -0.004, "r²SCAN": 0.009, "TASK": -0.006, "LAK": 0.002}], "agreement": {"margin": 0.01, "all methods": {"on_each_member's_sign": {"agree": 2, "disagree": 0, "too_close_to_tell": 3}, "on_each_pair's_order": {"agree": 8, "disagree": 0, "too_close_to_tell": 2}}, "HSE06 against TASK": {"on_each_member's_sign": {"agree": 4, "disagree": 0, "too_close_to_tell": 1}, "on_each_pair's_order": {"agree": 8, "disagree": 0, "too_close_to_tell": 2}, "mean_difference": -0.0094, "mean_absolute_difference_as_percent_of_the_mean_size": 33.6, "mean_absolute_difference_in_changes_between_members_as_percent_of_their_mean_size": 37.0}, "r²SCAN against TASK": {"on_each_member's_sign": {"agree": 2, "disagree": 0, "too_close_to_tell": 3}, "on_each_pair's_order": {"agree": 8, "disagree": 0, "too_close_to_tell": 2}, "mean_difference": 0.012, "mean_absolute_difference_as_percent_of_the_mean_size": 39.5, "mean_absolute_difference_in_changes_between_members_as_percent_of_their_mean_size": 9.3}, "LAK against TASK": {"on_each_member's_sign": {"agree": 3, "disagree": 0, "too_close_to_tell": 2}, "on_each_pair's_order": {"agree": 8, "disagree": 0, "too_close_to_tell": 2}, "mean_difference": 0.0054, "mean_absolute_difference_as_percent_of_the_mean_size": 19.1, "mean_absolute_difference_in_changes_between_members_as_percent_of_their_mean_size": 14.8}}}, {"quantity": "the change in the gap once the lattice is free, in eV", "methods_and_checks": ["Plane-wave PAW calculations in VASP 6.6.1 (our patched build) of ordered supercells with the undoped lattice, on r²SCAN's structures (with rVV10 in a layered host), with no spin–orbit coupling. Our own script unfolds their bands onto the host's. None of these functionals has the carriers' dynamical screening, which narrows a real doped crystal's gap, and only the hybrid has part of their exchange. The gap's narrowing by carriers missed our check: for Si in β-Ga₂O₃ and Zn in GaAs, HSE06 gave only about 12% of that inferred from measurements, and the meta-GGAs about 5%. For 11 isovalent dopants in tetrahedral hosts and In₂O₃, HSE06's change of gap, with the lattice free, always had the measured sign, and a median error of 0.02 eV, or 18% (15 to 34% in the meta-GGAs). It missed our check on the differences between one host's dopants. The array's shape matters. For 147 dopants in two shapes of cell, scaled to one concentration, r²SCAN's change of gap differed by a median of 0.012 eV (28% of it), and for one in ten by over 0.04 eV, or more than its own size. The edges are the host's own, at Γ and at R, and each is the mean of any states that the dopant splits, at one k-point of the cell. Its own states, a split-off one or another valley may lie further into the gap. To that is added the undoped host's change of gap, in r²SCAN, under the strain that would free the doped cell."], "members": [{"member": "C", "HSE06": 0.004, "r²SCAN": 0.03, "TASK": 0.021, "LAK": 0.02}, {"member": "O", "note": "It lowers its site's symmetry to the point group m. Another site or form lies close, and the other methods might prefer it. In r²SCAN, TASK and LAK it has a moment. In r²SCAN and LAK a band edge isn't well defined. In TASK other states lie between the host's edges, so the cell's own gap is narrower.", "TASK": 0.074}, {"member": "Si", "HSE06": -0.096, "r²SCAN": -0.064, "TASK": -0.075, "LAK": -0.072}, {"member": "S", "HSE06": -0.025, "r²SCAN": -0.007, "TASK": -0.022, "LAK": -0.012}, {"member": "Se", "HSE06": -0.034, "r²SCAN": -0.015, "TASK": -0.025, "LAK": -0.019}, {"member": "Te", "HSE06": -0.04, "r²SCAN": -0.027, "TASK": -0.042, "LAK": -0.035}], "agreement": {"margin": 0.01, "all methods": {"on_each_member's_sign": {"agree": 3, "disagree": 0, "too_close_to_tell": 2}, "on_each_pair's_order": {"agree": 8, "disagree": 0, "too_close_to_tell": 2}}, "HSE06 against TASK": {"on_each_member's_sign": {"agree": 4, "disagree": 0, "too_close_to_tell": 1}, "on_each_pair's_order": {"agree": 8, "disagree": 0, "too_close_to_tell": 2}, "mean_difference": -0.0096, "mean_absolute_difference_as_percent_of_the_mean_size": 28.1, "mean_absolute_difference_in_changes_between_members_as_percent_of_their_mean_size": 28.3}, "r²SCAN against TASK": {"on_each_member's_sign": {"agree": 4, "disagree": 0, "too_close_to_tell": 1}, "on_each_pair's_order": {"agree": 9, "disagree": 0, "too_close_to_tell": 1}, "mean_difference": 0.012, "mean_absolute_difference_as_percent_of_the_mean_size": 32.4, "mean_absolute_difference_in_changes_between_members_as_percent_of_their_mean_size": 8.0}, "LAK against TASK": {"on_each_member's_sign": {"agree": 5, "disagree": 0}, "on_each_pair's_order": {"agree": 9, "disagree": 0, "too_close_to_tell": 1}, "mean_difference": 0.005, "mean_absolute_difference_as_percent_of_the_mean_size": 14.6, "mean_absolute_difference_in_changes_between_members_as_percent_of_their_mean_size": 12.3}}}, {"quantity": "the Fermi level's depth into the valence band, in eV", "methods_and_checks": ["Plane-wave PAW calculations in VASP 6.6.1 (our patched build) of ordered supercells with the undoped lattice, on r²SCAN's structures (with rVV10 in a layered host), with no spin–orbit coupling. Our own script unfolds their bands onto the host's. The rise of the absorption edge, or of the Fermi level over the valence edge, missed our check: for 10 donors in oxides and GaN, HSE06's was always above the measured one, by a median of 0.24 eV, or 82%, and the meta-GGAs' by 0.23 to 0.29 eV. It had the right order in 39 of the 41 pairs of one lab's samples that differ by over 0.05 eV. Between two shapes of cell, for 120 donors and acceptors in r²SCAN, the dopant's effect on the Fermi level differed by a median of 0.006 eV (2% of its depth), and for one in ten by over 0.04 eV (9%). Its effect on the mass differed by under 4% of the mass for nine in ten."], "members": [{"member": "C", "HSE06": 0.187, "r²SCAN": 0.176, "TASK": 0.183, "LAK": 0.176}, {"member": "Si", "HSE06": 0.186, "r²SCAN": 0.173, "TASK": 0.176, "LAK": 0.171}], "agreement": {"margin": 0.03, "all methods": {"on_each_member's_sign": {"agree": 2, "disagree": 0}, "on_each_pair's_order": {"agree": 0, "disagree": 0, "too_close_to_tell": 1}}, "r²SCAN against HSE06": {"on_each_member's_sign": {"agree": 2, "disagree": 0}, "on_each_pair's_order": {"agree": 0, "disagree": 0, "too_close_to_tell": 1}, "mean_difference": -0.012, "mean_absolute_difference_as_percent_of_the_mean_size": 6.4, "mean_absolute_difference_in_changes_between_members_as_percent_of_their_mean_size": null}, "TASK against HSE06": {"on_each_member's_sign": {"agree": 2, "disagree": 0}, "on_each_pair's_order": {"agree": 0, "disagree": 0, "too_close_to_tell": 1}, "mean_difference": -0.007, "mean_absolute_difference_as_percent_of_the_mean_size": 3.8, "mean_absolute_difference_in_changes_between_members_as_percent_of_their_mean_size": null}, "LAK against HSE06": {"on_each_member's_sign": {"agree": 2, "disagree": 0}, "on_each_pair's_order": {"agree": 0, "disagree": 0, "too_close_to_tell": 1}, "mean_difference": -0.013, "mean_absolute_difference_as_percent_of_the_mean_size": 7.0, "mean_absolute_difference_in_changes_between_members_as_percent_of_their_mean_size": null}}}, {"quantity": "the holes' optical mass, in free electron masses", "methods_and_checks": ["Plane-wave PAW calculations in VASP 6.6.1 (our patched build) of ordered supercells with the undoped lattice, on r²SCAN's structures (with rVV10 in a layered host), with no spin–orbit coupling. Our own script unfolds their bands onto the host's. The masses missed our check against measured plasma energies: for 10 pairs of host and dopant, HSE06's median error was 32%, and the meta-GGAs' 19 to 34%. In HSE06, Mo in In₂O₃ got no mass, and counts as a miss. P in Ge was within 1%, Sn in In₂O₃ about 10% too light, C in GaAs 45% too heavy, and Nb in SrTiO₃ 65% too light. Two labs' masses for Al in ZnO themselves differ by a factor of 1.8. Between two shapes of cell, for 120 donors and acceptors in r²SCAN, the dopant's effect on the Fermi level differed by a median of 0.006 eV (2% of its depth), and for one in ten by over 0.04 eV (9%). Its effect on the mass differed by under 4% of the mass for nine in ten."], "members": [{"member": "C", "HSE06": 0.475, "r²SCAN": 0.494, "TASK": 0.488, "LAK": 0.508}, {"member": "Si", "HSE06": 0.481, "r²SCAN": 0.499, "TASK": 0.498, "LAK": 0.516}], "agreement": {"margin": 0.04, "all methods": {"on_each_member's_sign": {"agree": 2, "disagree": 0}, "on_each_pair's_order": {"agree": 0, "disagree": 0, "too_close_to_tell": 1}}, "r²SCAN against HSE06": {"on_each_member's_sign": {"agree": 2, "disagree": 0}, "on_each_pair's_order": {"agree": 0, "disagree": 0, "too_close_to_tell": 1}, "mean_difference": 0.0185, "mean_absolute_difference_as_percent_of_the_mean_size": 3.9, "mean_absolute_difference_in_changes_between_members_as_percent_of_their_mean_size": null}, "TASK against HSE06": {"on_each_member's_sign": {"agree": 2, "disagree": 0}, "on_each_pair's_order": {"agree": 0, "disagree": 0, "too_close_to_tell": 1}, "mean_difference": 0.015, "mean_absolute_difference_as_percent_of_the_mean_size": 3.1, "mean_absolute_difference_in_changes_between_members_as_percent_of_their_mean_size": null}, "LAK against HSE06": {"on_each_member's_sign": {"agree": 2, "disagree": 0}, "on_each_pair's_order": {"agree": 0, "disagree": 0, "too_close_to_tell": 1}, "mean_difference": 0.034, "mean_absolute_difference_as_percent_of_the_mean_size": 7.1, "mean_absolute_difference_in_changes_between_members_as_percent_of_their_mean_size": null}}}, {"quantity": "the holes' optical mass over that of the undoped host's rigid bands with as many, less one, in %", "methods_and_checks": ["Plane-wave PAW calculations in VASP 6.6.1 (our patched build) of ordered supercells with the undoped lattice, on r²SCAN's structures (with rVV10 in a layered host), with no spin–orbit coupling. Our own script unfolds their bands onto the host's. Between two shapes of cell, for 120 donors and acceptors in r²SCAN, the dopant's effect on the Fermi level differed by a median of 0.006 eV (2% of its depth), and for one in ten by over 0.04 eV (9%). Its effect on the mass differed by under 4% of the mass for nine in ten."], "members": [{"member": "C", "HSE06": 2.0, "r²SCAN": 3.0, "TASK": 3.0, "LAK": 3.0}, {"member": "Si", "HSE06": 3.0, "r²SCAN": 4.0, "TASK": 5.0, "LAK": 5.0}], "agreement": {"margin": 8.0, "all methods": {"on_each_member's_sign": {"agree": 0, "disagree": 0, "too_close_to_tell": 2}, "on_each_pair's_order": {"agree": 0, "disagree": 0, "too_close_to_tell": 1}}, "r²SCAN against HSE06": {"on_each_member's_sign": {"agree": 0, "disagree": 0, "too_close_to_tell": 2}, "on_each_pair's_order": {"agree": 0, "disagree": 0, "too_close_to_tell": 1}, "mean_difference": 1.0, "mean_absolute_difference_as_percent_of_the_mean_size": null, "mean_absolute_difference_in_changes_between_members_as_percent_of_their_mean_size": null}, "TASK against HSE06": {"on_each_member's_sign": {"agree": 0, "disagree": 0, "too_close_to_tell": 2}, "on_each_pair's_order": {"agree": 0, "disagree": 0, "too_close_to_tell": 1}, "mean_difference": 1.5, "mean_absolute_difference_as_percent_of_the_mean_size": null, "mean_absolute_difference_in_changes_between_members_as_percent_of_their_mean_size": null}, "LAK against HSE06": {"on_each_member's_sign": {"agree": 0, "disagree": 0, "too_close_to_tell": 2}, "on_each_pair's_order": {"agree": 0, "disagree": 0, "too_close_to_tell": 1}, "mean_difference": 1.5, "mean_absolute_difference_as_percent_of_the_mean_size": null, "mean_absolute_difference_in_changes_between_members_as_percent_of_their_mean_size": null}}}, {"quantity": "the lattice's mean linear strain over the dopants' density, in Å³", "methods_and_checks": [{"for": ["C", "O", "Si"], "about": "r²SCAN in VASP 6.6.1 (our patched build): the stress of an ordered supercell, relaxed at the undoped lattice, over the host's stiffness. Against measured lattices, for 17 dopants in Si, Ge, diamond, GaAs, GaSb and two oxides, the median error in the strain over the dopants' density was 0.25 Å³, or 9%, with every sign right, which passed our check. In those oxides, Nb's in SrTiO₃ was 1% too large, and Sn's in In₂O₃ 37% too small. It has no layered host."}, {"for": ["S", "Se", "Te"], "about": "r²SCAN in VASP 6.6.1 (our patched build): the stress of an ordered supercell, relaxed at the undoped lattice, over the host's stiffness. Against measured lattices, for 17 dopants in Si, Ge, diamond, GaAs, GaSb and two oxides, the median error in the strain over the dopants' density was 0.25 Å³, or 9%, with every sign right, which passed our check. In those oxides, Nb's in SrTiO₃ was 1% too large, and Sn's in In₂O₃ 37% too small. It has no layered host. "}], "members": [{"member": "C", "r²SCAN": -9.19}, {"member": "O", "note": "It lowers its site's symmetry to the point group m. Another site or form lies close, and the other methods might prefer it. In r²SCAN, TASK and LAK it has a moment. In r²SCAN and LAK a band edge isn't well defined. In TASK other states lie between the host's edges, so the cell's own gap is narrower.", "r²SCAN": -2.96}, {"member": "Si", "r²SCAN": 0.15}, {"member": "S", "r²SCAN": -0.03}, {"member": "Se", "r²SCAN": 1.93}, {"member": "Te", "r²SCAN": 5.28}]}, {"quantity": "the scattering potential for holes, in eV Å³", "methods_and_checks": ["Plane-wave PAW calculations in VASP 6.6.1 (our patched build) of ordered supercells with the undoped lattice, on r²SCAN's structures (with rVV10 in a layered host), with no spin–orbit coupling. Our own script unfolds their bands onto the host's. The array folds host states near the valence edge onto each other, and the dopant's self-consistent potential mixes them. The scattering potential is the root-mean-square matrix element between those that first become nearly level, about 0.21 eV from the edge and 0.55 Å⁻¹ apart, times the cell's volume. Where a second band is nearly level at the same wavevector, the mean includes the element with it too, which may be zero by symmetry. In the Born approximation the rate of scattering between them goes as its square. It isn't a mobility, and says nothing of scattering between other states. It's left out where the dopant mixes them strongly with further levels. It hasn't been checked against measurements."], "members": [{"member": "C", "HSE06": 61.0, "r²SCAN": 53.0, "TASK": 54.0, "LAK": 54.0}, {"member": "Si", "HSE06": 12.0, "r²SCAN": 11.0, "TASK": 11.0, "LAK": 10.0}], "agreement": {"margin": 10.0, "all methods": {"on_each_member's_sign": {"agree": 1, "disagree": 0, "too_close_to_tell": 1}, "on_each_pair's_order": {"agree": 1, "disagree": 0}}, "r²SCAN against HSE06": {"on_each_member's_sign": {"agree": 2, "disagree": 0}, "on_each_pair's_order": {"agree": 1, "disagree": 0}, "mean_difference": -4.5, "mean_absolute_difference_as_percent_of_the_mean_size": 12.3, "mean_absolute_difference_in_changes_between_members_as_percent_of_their_mean_size": 14.3}, "TASK against HSE06": {"on_each_member's_sign": {"agree": 2, "disagree": 0}, "on_each_pair's_order": {"agree": 1, "disagree": 0}, "mean_difference": -4.0, "mean_absolute_difference_as_percent_of_the_mean_size": 11.0, "mean_absolute_difference_in_changes_between_members_as_percent_of_their_mean_size": 12.2}, "LAK against HSE06": {"on_each_member's_sign": {"agree": 1, "disagree": 0, "too_close_to_tell": 1}, "on_each_pair's_order": {"agree": 1, "disagree": 0}, "mean_difference": -4.5, "mean_absolute_difference_as_percent_of_the_mean_size": 12.3, "mean_absolute_difference_in_changes_between_members_as_percent_of_their_mean_size": 10.2}}}, {"quantity": "the Fermi level's depth into the conduction band, in eV", "methods_and_checks": ["Plane-wave PAW calculations in VASP 6.6.1 (our patched build) of ordered supercells with the undoped lattice, on r²SCAN's structures (with rVV10 in a layered host), with no spin–orbit coupling. Our own script unfolds their bands onto the host's. The rise of the absorption edge, or of the Fermi level over the valence edge, missed our check: for 10 donors in oxides and GaN, HSE06's was always above the measured one, by a median of 0.24 eV, or 82%, and the meta-GGAs' by 0.23 to 0.29 eV. It had the right order in 39 of the 41 pairs of one lab's samples that differ by over 0.05 eV. Between two shapes of cell, for 120 donors and acceptors in r²SCAN, the dopant's effect on the Fermi level differed by a median of 0.006 eV (2% of its depth), and for one in ten by over 0.04 eV (9%). Its effect on the mass differed by under 4% of the mass for nine in ten."], "members": [{"member": "S", "HSE06": 0.423, "r²SCAN": 0.45, "TASK": 0.463, "LAK": 0.406}, {"member": "Se", "HSE06": 0.421, "r²SCAN": 0.451, "TASK": 0.471, "LAK": 0.406}, {"member": "Te", "HSE06": 0.381, "r²SCAN": 0.42, "TASK": 0.442, "LAK": 0.374}], "agreement": {"margin": 0.03, "all methods": {"on_each_member's_sign": {"agree": 3, "disagree": 0}, "on_each_pair's_order": {"agree": 0, "disagree": 0, "too_close_to_tell": 3}}, "r²SCAN against HSE06": {"on_each_member's_sign": {"agree": 3, "disagree": 0}, "on_each_pair's_order": {"agree": 1, "disagree": 0, "too_close_to_tell": 2}, "mean_difference": 0.032, "mean_absolute_difference_as_percent_of_the_mean_size": 7.8, "mean_absolute_difference_in_changes_between_members_as_percent_of_their_mean_size": null}, "TASK against HSE06": {"on_each_member's_sign": {"agree": 3, "disagree": 0}, "on_each_pair's_order": {"agree": 0, "disagree": 0, "too_close_to_tell": 3}, "mean_difference": 0.0503, "mean_absolute_difference_as_percent_of_the_mean_size": 12.3, "mean_absolute_difference_in_changes_between_members_as_percent_of_their_mean_size": null}, "LAK against HSE06": {"on_each_member's_sign": {"agree": 3, "disagree": 0}, "on_each_pair's_order": {"agree": 2, "disagree": 0, "too_close_to_tell": 1}, "mean_difference": -0.013, "mean_absolute_difference_as_percent_of_the_mean_size": 3.2, "mean_absolute_difference_in_changes_between_members_as_percent_of_their_mean_size": null}}}, {"quantity": "the electrons' optical mass, in free electron masses", "methods_and_checks": ["Plane-wave PAW calculations in VASP 6.6.1 (our patched build) of ordered supercells with the undoped lattice, on r²SCAN's structures (with rVV10 in a layered host), with no spin–orbit coupling. Our own script unfolds their bands onto the host's. The masses missed our check against measured plasma energies: for 10 pairs of host and dopant, HSE06's median error was 32%, and the meta-GGAs' 19 to 34%. In HSE06, Mo in In₂O₃ got no mass, and counts as a miss. P in Ge was within 1%, Sn in In₂O₃ about 10% too light, C in GaAs 45% too heavy, and Nb in SrTiO₃ 65% too light. Two labs' masses for Al in ZnO themselves differ by a factor of 1.8. Between two shapes of cell, for 120 donors and acceptors in r²SCAN, the dopant's effect on the Fermi level differed by a median of 0.006 eV (2% of its depth), and for one in ten by over 0.04 eV (9%). Its effect on the mass differed by under 4% of the mass for nine in ten."], "members": [{"member": "S", "HSE06": 0.329, "r²SCAN": 0.336, "TASK": 0.349, "LAK": 0.36}, {"member": "Se", "HSE06": 0.324, "r²SCAN": 0.324, "TASK": 0.34, "LAK": 0.354}, {"member": "Te", "HSE06": 0.322, "r²SCAN": 0.326, "TASK": 0.336, "LAK": 0.352}], "agreement": {"margin": 0.03, "all methods": {"on_each_member's_sign": {"agree": 3, "disagree": 0}, "on_each_pair's_order": {"agree": 0, "disagree": 0, "too_close_to_tell": 3}}, "r²SCAN against HSE06": {"on_each_member's_sign": {"agree": 3, "disagree": 0}, "on_each_pair's_order": {"agree": 0, "disagree": 0, "too_close_to_tell": 3}, "mean_difference": 0.00367, "mean_absolute_difference_as_percent_of_the_mean_size": 1.1, "mean_absolute_difference_in_changes_between_members_as_percent_of_their_mean_size": null}, "TASK against HSE06": {"on_each_member's_sign": {"agree": 3, "disagree": 0}, "on_each_pair's_order": {"agree": 0, "disagree": 0, "too_close_to_tell": 3}, "mean_difference": 0.0167, "mean_absolute_difference_as_percent_of_the_mean_size": 5.1, "mean_absolute_difference_in_changes_between_members_as_percent_of_their_mean_size": null}, "LAK against HSE06": {"on_each_member's_sign": {"agree": 3, "disagree": 0}, "on_each_pair's_order": {"agree": 0, "disagree": 0, "too_close_to_tell": 3}, "mean_difference": 0.0303, "mean_absolute_difference_as_percent_of_the_mean_size": 9.3, "mean_absolute_difference_in_changes_between_members_as_percent_of_their_mean_size": null}}}, {"quantity": "the electrons' optical mass over that of the undoped host's rigid bands with as many, less one, in %", "methods_and_checks": ["Plane-wave PAW calculations in VASP 6.6.1 (our patched build) of ordered supercells with the undoped lattice, on r²SCAN's structures (with rVV10 in a layered host), with no spin–orbit coupling. Our own script unfolds their bands onto the host's. Between two shapes of cell, for 120 donors and acceptors in r²SCAN, the dopant's effect on the Fermi level differed by a median of 0.006 eV (2% of its depth), and for one in ten by over 0.04 eV (9%). Its effect on the mass differed by under 4% of the mass for nine in ten."], "members": [{"member": "S", "HSE06": 2.0, "r²SCAN": 3.0, "TASK": 4.0, "LAK": 2.0}, {"member": "Se", "HSE06": 0.0, "r²SCAN": -1.0, "TASK": 1.0, "LAK": 1.0}, {"member": "Te", "HSE06": -1.0, "r²SCAN": -1.0, "TASK": 0.0, "LAK": 0.0}], "agreement": {"margin": 8.0, "all methods": {"on_each_member's_sign": {"agree": 0, "disagree": 0, "too_close_to_tell": 3}, "on_each_pair's_order": {"agree": 0, "disagree": 0, "too_close_to_tell": 3}}, "r²SCAN against HSE06": {"on_each_member's_sign": {"agree": 0, "disagree": 0, "too_close_to_tell": 3}, "on_each_pair's_order": {"agree": 0, "disagree": 0, "too_close_to_tell": 3}, "mean_difference": 0.0, "mean_absolute_difference_as_percent_of_the_mean_size": null, "mean_absolute_difference_in_changes_between_members_as_percent_of_their_mean_size": null}, "TASK against HSE06": {"on_each_member's_sign": {"agree": 0, "disagree": 0, "too_close_to_tell": 3}, "on_each_pair's_order": {"agree": 0, "disagree": 0, "too_close_to_tell": 3}, "mean_difference": 1.33, "mean_absolute_difference_as_percent_of_the_mean_size": null, "mean_absolute_difference_in_changes_between_members_as_percent_of_their_mean_size": null}, "LAK against HSE06": {"on_each_member's_sign": {"agree": 0, "disagree": 0, "too_close_to_tell": 3}, "on_each_pair's_order": {"agree": 0, "disagree": 0, "too_close_to_tell": 3}, "mean_difference": 0.667, "mean_absolute_difference_as_percent_of_the_mean_size": null, "mean_absolute_difference_in_changes_between_members_as_percent_of_their_mean_size": null}}}, {"quantity": "the rise of the vertical absorption edge with electrons, at the undoped lattice, in eV", "methods_and_checks": ["Plane-wave PAW calculations in VASP 6.6.1 (our patched build) of ordered supercells with the undoped lattice, on r²SCAN's structures (with rVV10 in a layered host), with no spin–orbit coupling. Our own script unfolds their bands onto the host's. None of these functionals has the carriers' dynamical screening, which narrows a real doped crystal's gap, and only the hybrid has part of their exchange. The rise of the absorption edge, or of the Fermi level over the valence edge, missed our check: for 10 donors in oxides and GaN, HSE06's was always above the measured one, by a median of 0.24 eV, or 82%, and the meta-GGAs' by 0.23 to 0.29 eV. It had the right order in 39 of the 41 pairs of one lab's samples that differ by over 0.05 eV."], "members": [{"member": "S", "HSE06": 0.352, "r²SCAN": 0.372, "LAK": 0.253}, {"member": "Se", "HSE06": 0.354, "r²SCAN": 0.378, "LAK": 0.259}, {"member": "Te", "HSE06": 0.33, "r²SCAN": 0.358, "LAK": 0.234}], "agreement": {"margin": 0.03, "all methods": {"on_each_member's_sign": {"agree": 3, "disagree": 0}, "on_each_pair's_order": {"agree": 0, "disagree": 0, "too_close_to_tell": 3}}, "r²SCAN against HSE06": {"on_each_member's_sign": {"agree": 3, "disagree": 0}, "on_each_pair's_order": {"agree": 0, "disagree": 0, "too_close_to_tell": 3}, "mean_difference": 0.024, "mean_absolute_difference_as_percent_of_the_mean_size": 6.9, "mean_absolute_difference_in_changes_between_members_as_percent_of_their_mean_size": null}, "LAK against HSE06": {"on_each_member's_sign": {"agree": 3, "disagree": 0}, "on_each_pair's_order": {"agree": 0, "disagree": 0, "too_close_to_tell": 3}, "mean_difference": -0.0967, "mean_absolute_difference_as_percent_of_the_mean_size": 28.0, "mean_absolute_difference_in_changes_between_members_as_percent_of_their_mean_size": null}}}, {"quantity": "the scattering potential for electrons, in eV Å³", "methods_and_checks": ["Plane-wave PAW calculations in VASP 6.6.1 (our patched build) of ordered supercells with the undoped lattice, on r²SCAN's structures (with rVV10 in a layered host), with no spin–orbit coupling. Our own script unfolds their bands onto the host's. The array folds host states near the conduction edge onto each other, and the dopant's self-consistent potential mixes them. The scattering potential is the root-mean-square matrix element between those that first become nearly level, about 0.00 eV from the edge and 1.11 Å⁻¹ apart, times the cell's volume. Where a second band is nearly level at the same wavevector, the mean includes the element with it too, which may be zero by symmetry. In the Born approximation the rate of scattering between them goes as its square. It isn't a mobility, and says nothing of scattering between other states. It's left out where the dopant mixes them strongly with further levels. It hasn't been checked against measurements."], "members": [{"member": "S", "HSE06": 98.0, "r²SCAN": 84.0, "TASK": 85.0, "LAK": 93.0}, {"member": "Se", "HSE06": 61.0, "r²SCAN": 54.0, "TASK": 53.0, "LAK": 60.0}, {"member": "Te", "HSE06": 20.0, "r²SCAN": 15.0, "TASK": 13.0, "LAK": 13.0}], "agreement": {"margin": 10.0, "all methods": {"on_each_member's_sign": {"agree": 3, "disagree": 0}, "on_each_pair's_order": {"agree": 3, "disagree": 0}}, "r²SCAN against HSE06": {"on_each_member's_sign": {"agree": 3, "disagree": 0}, "on_each_pair's_order": {"agree": 3, "disagree": 0}, "mean_difference": -8.67, "mean_absolute_difference_as_percent_of_the_mean_size": 14.5, "mean_absolute_difference_in_changes_between_members_as_percent_of_their_mean_size": 11.5}, "TASK against HSE06": {"on_each_member's_sign": {"agree": 3, "disagree": 0}, "on_each_pair's_order": {"agree": 3, "disagree": 0}, "mean_difference": -9.33, "mean_absolute_difference_as_percent_of_the_mean_size": 15.6, "mean_absolute_difference_in_changes_between_members_as_percent_of_their_mean_size": 7.7}, "LAK against HSE06": {"on_each_member's_sign": {"agree": 3, "disagree": 0}, "on_each_pair's_order": {"agree": 3, "disagree": 0}, "mean_difference": -4.33, "mean_absolute_difference_as_percent_of_the_mean_size": 7.3, "mean_absolute_difference_in_changes_between_members_as_percent_of_their_mean_size": 7.7}}}]}